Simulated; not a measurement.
{"material": "GaN with Sc on 16.7% of the cation sites, with the dopants confined to every second basal plane, stress-free", "wanted": "its permittivity, stiffness and piezoelectric constants", "series": ["GaN with 8 Sc on cation sites, in a cell of 48 formula units, stress-free: the dopants' arrangement changes", "GaN with n Sc on cation sites, in a cell of 48 formula units, with the dopants confined to every second basal plane, stress-free: the number n changes"], "method": "Plane-wave PAW DFT in our DFT code, at 0 K, in a neutral periodic cell of 48 formula units, Ga40Sc8N48, with a smooth cutoff centred at 570 eV (510 in HSE06). Structures were searched with the learned potential PET-MAD, and relaxed on the forces of r²SCAN+rVV10. The cell's a and c are relaxed, and it keeps its hexagonal shape. Values in r²SCAN, PBEsol, LDA and HSE06 are each relaxed again in that functional, on its own lattice. Gaps are between the last filled and the first empty level on four k-points that include Γ, after a search for lower electronic states. Optical permittivities and Born charges are by perturbation theory, on k-points that our DFT code refines. The ions' harmonic response, the stiffness and the Berry phases are by finite differences on a shifted 2×2×2 k-mesh, and in HSE06 on those four points.", "definitions": "Permittivities are relative and at fixed strain, stiffnesses are at fixed field, and piezoelectric constants are the proper ones. All are those of one domain, with no part from moving walls, hopping defects or a change of phase. Axis 3 is c, from a cation to the anion that it bonds along c, and the tensors are averaged about it. d33f = e33/C33 and e31f = e31 − e33·C13/C33 are a clamped film's, kt² = e33²/(e33² + ε₀·ε33·C33), and the sound speed is the longitudinal one at open circuit. The effective polar frequency is that at which one vibration with all the Born charges' strength would give the ions' part of the permittivity. The shifts are means along axis 3, for a field or a strain along it, and linearity is tested only there. Coordinations are Hoppe's effective ones.", "known_errors": ["Mean errors of r²SCAN+rVV10 against measurements at room temperature, with marks that were set beforehand: undoped wurtzites' stiffness, 5% on 15 values (mark 10%); undoped wurtzites' piezoelectric constants, 17% on 6 values (mark 20%); undoped wurtzites' static permittivity, 8% on 5 values (mark 15%); d33 in wurtzite alloys other than AlScN, 57% on 4 values (mark 30%), which misses; their gain in d33, 37% on 6 changes with doping (mark 50%); wurtzites' optical permittivity, 12% on 11 values (mark 10%) and 37% on 5 changes with doping (mark 50%), which misses.", "For GaN alone, the sizes were off by these amounts: static permittivity +0 to +1% (2 values); stiffness −2 to +5% (5 values); optical permittivity +1% (1 value).", "Most alloys' measured values are films' or resonators', and laboratories differ by up to about half, so that error may not all be the method's. Strained films, GaN's piezoelectric constants and hosts other than AlN, GaN and ZnO weren't checked against measurements.", "Against denser k-meshes, in three alloys, the semilocal permittivities, stiffnesses and e33 moved by 0.2% at most, and the shears' e by under 2%.", "In 8 polar cells VASP, along our DFT code's patterns of shifts, differed on average by 12.6% in the ions' part of ε33, 1.2% in e33 and 0.3% in C33.", "In 12 nitride alloys, the standard deviation between two or three quasi-random arrangements was 0 to 8% in e33, 1 to 12% in d33f and 0 to 5% in ε33."], "phases": {"wurtzite": {"static_permittivity_33": {"r²SCAN+rVV10": 11.42, "r²SCAN": 11.51, "PBEsol": 12.11, "LDA": 11.69, "HSE06": 11.13}, "static_permittivity_11": {"r²SCAN+rVV10": 10.22, "r²SCAN": 10.29, "PBEsol": 10.82, "LDA": 10.46, "HSE06": 9.89}, "optical_permittivity_33": {"r²SCAN+rVV10": 5.71, "r²SCAN": 5.7, "PBEsol": 6.22, "LDA": 6.07, "HSE06": 5.35}, "optical_permittivity_11": {"r²SCAN+rVV10": 5.63, "r²SCAN": 5.61, "PBEsol": 6.1, "LDA": 5.96, "HSE06": 5.27}, "e33_C_per_m2": {"r²SCAN+rVV10": 1.08, "r²SCAN": 1.01, "PBEsol": 1.03, "LDA": 1.11, "HSE06": 1.05}, "e31_C_per_m2": {"r²SCAN+rVV10": -0.45, "r²SCAN": -0.42, "PBEsol": -0.44, "LDA": -0.47, "HSE06": -0.43}, "e15_C_per_m2": {"r²SCAN+rVV10": -0.31, "r²SCAN": -0.28, "PBEsol": -0.29, "LDA": -0.32, "HSE06": -0.29}, "d33_pm_per_V": {"r²SCAN+rVV10": 4.9, "r²SCAN": 4.6, "PBEsol": 5.0, "LDA": 5.1, "HSE06": 4.7}, "d31_pm_per_V": {"r²SCAN+rVV10": -2.2, "r²SCAN": -2.0, "PBEsol": -2.3, "LDA": -2.3, "HSE06": -2.1}, "d15_pm_per_V": {"r²SCAN+rVV10": -3.8, "r²SCAN": -3.4, "PBEsol": -3.9, "LDA": -4.0, "HSE06": -3.4}, "d33f_pm_per_V": {"r²SCAN+rVV10": 3.36, "r²SCAN": 3.16, "PBEsol": 3.39, "LDA": 3.41, "HSE06": 3.26}, "e31f_C_per_m2": {"r²SCAN+rVV10": -0.83, "r²SCAN": -0.76, "PBEsol": -0.8, "LDA": -0.87, "HSE06": -0.79}, "thickness_coupling_kt2_percent": {"r²SCAN+rVV10": 3.5, "r²SCAN": 3.0, "PBEsol": 3.2, "LDA": 3.5, "HSE06": 3.4}, "C33_GPa": {"r²SCAN+rVV10": 322, "r²SCAN": 320, "PBEsol": 305, "LDA": 324, "HSE06": 322}, "C11_GPa": {"r²SCAN+rVV10": 320, "r²SCAN": 318, "PBEsol": 303, "LDA": 322, "HSE06": 324}, "C12_GPa": {"r²SCAN+rVV10": 137, "r²SCAN": 132, "PBEsol": 129, "LDA": 139, "HSE06": 134}, "C13_GPa": {"r²SCAN+rVV10": 114, "r²SCAN": 110, "PBEsol": 108, "LDA": 117, "HSE06": 111}, "C44_GPa": {"r²SCAN+rVV10": 81, "r²SCAN": 82, "PBEsol": 76, "LDA": 80, "HSE06": 85}, "sound_speed_along_c_km_per_s": {"r²SCAN+rVV10": 7.71, "r²SCAN": 7.69, "PBEsol": 7.51, "LDA": 7.65, "HSE06": 7.73}, "gap_eV": {"r²SCAN+rVV10": 2.66, "r²SCAN": 2.66, "PBEsol": 2.21, "LDA": 2.44, "HSE06": 3.47}, "lattice_constants_A": {"r²SCAN+rVV10": [3.234, 5.204], "r²SCAN": [3.241, 5.216], "PBEsol": [3.237, 5.211], "LDA": [3.207, 5.165], "HSE06": [3.241, 5.208]}, "what_explains_them_in_r²SCAN+rVV10": {"c_over_a": 1.609, "mean_u": 0.3799, "least_and_most_buckling_of_a_column_A": [0.48, 0.67], "volume_per_cation_site_A3": 23.56, "density_g_per_cm3": 5.609, "by_element": {"Ga": {"coordination": 4.0, "bond_A": 1.953, "bader_charge_e": 1.65, "born_charge_11_33_e": [2.68, 2.78], "shift_against_N_pm_per_MV_per_cm": 0.25, "shift_against_N_pm_per_percent_of_strain": 0.86}, "Sc": {"coordination": 4.0, "bond_A": 2.061, "bader_charge_e": 1.89, "born_charge_11_33_e": [3.04, 3.21], "shift_against_N_pm_per_MV_per_cm": 0.32, "shift_against_N_pm_per_percent_of_strain": 1.75}, "N": {"coordination": 3.9, "bond_A": 1.967, "bader_charge_e": -1.69, "born_charge_11_33_e": [-2.74, -2.85]}}, "effective_polar_frequency_11_33_per_cm": [546, 510], "ions'_part_of_the_permittivity_33": {"linear": 5.71, "between fields of ±1 MV/cm": 5.71}, "with_the_ions_clamped": {"e33_C_per_m2": -0.9, "C33_GPa": 408}, "ions'_part_of_e33_C_per_m2": {"linear": 1.98, "between strains of ±0.5%": 1.98}}}}, "changes": {"from": "GaN with Sc on 16.7% of the cation sites, stress-free", "the wurtzite phase's static permittivity along c": {"r²SCAN+rVV10": -0.28, "r²SCAN": -0.27, "PBEsol": -0.26, "LDA": -0.25, "HSE06": -0.26, "methods_agree_on_the_sign": "yes"}, "the wurtzite phase's e33, in C/m²": {"r²SCAN+rVV10": -0.13, "r²SCAN": -0.12, "PBEsol": -0.13, "LDA": -0.13, "HSE06": -0.12, "methods_agree_on_the_sign": "yes"}, "the wurtzite phase's d33 with its plane clamped, in pm/V": {"r²SCAN+rVV10": -0.53, "r²SCAN": -0.51, "PBEsol": -0.56, "LDA": -0.57, "HSE06": -0.48, "methods_agree_on_the_sign": "yes"}, "the wurtzite phase's thickness coupling kt², in %": {"r²SCAN+rVV10": -0.8, "r²SCAN": -0.8, "PBEsol": -0.8, "LDA": -1.0, "HSE06": -0.8, "methods_agree_on_the_sign": "yes"}, "the wurtzite phase's C33, in GPa": {"r²SCAN+rVV10": 12, "r²SCAN": 11, "PBEsol": 11, "LDA": 12, "HSE06": 10, "methods_agree_on_the_sign": "yes"}}, "r²SCAN+rVV10_structure_of_the_wurtzite_phase": {"cell_A": [[9.702, 0.0, 0.0], [0.0, 11.203, 0.0], [0.0, 0.0, 10.407]], "fractional_positions": {"Ga": "0.9988 0.0063 0.9997; 0.1637 0.2522 0.0000; 0.9990 0.1675 0.2504; 0.1630 0.4154 0.2486; 0.9957 0.0043 0.5010; 0.1609 0.2525 0.4999; 0.9993 0.1684 0.7507; 0.1658 0.4165 0.7522; 0.9988 0.4944 0.9999; 0.9962 0.6634 0.2539; 0.1628 0.9188 0.2522; 0.9937 0.4954 0.5002; 0.9990 0.6625 0.7483; 0.1640 0.9189 0.7509; 0.3332 0.1716 0.2540; 0.5043 0.4161 0.2510; 0.5047 0.2520 0.5013; 0.3308 0.1693 0.7479; 0.5007 0.4197 0.7501; 0.3335 0.4997 0.0011; 0.5015 0.7444 0.9997; 0.3365 0.6673 0.2499; 0.5046 0.9145 0.2535; 0.5059 0.7485 0.5006; 0.3356 0.6651 0.7525; 0.5003 0.9136 0.7490; 0.8349 0.2523 0.0004; 0.6675 0.1661 0.2551; 0.8326 0.4158 0.2502; 0.6705 0.9983 0.5020; 0.8326 0.2500 0.5000; 0.6692 0.1681 0.7466; 0.8329 0.4158 0.7507; 0.6674 0.5008 0.9993; 0.6671 0.6658 0.2531; 0.8344 0.9168 0.2553; 0.6715 0.4990 0.5002; 0.8309 0.7486 0.5009; 0.6653 0.6648 0.7485; 0.8364 0.9174 0.7469", "Sc": "0.1650 0.7471 0.9978; 0.1632 0.7502 0.4965; 0.3310 0.0012 0.9996; 0.5008 0.2554 0.9966; 0.3358 0.0043 0.4938; 0.3350 0.4963 0.4946; 0.6709 0.0003 0.9962; 0.8335 0.7473 0.9974", "N": "0.9980 0.0018 0.1888; 0.1656 0.2495 0.1885; 0.9970 0.1679 0.4384; 0.1541 0.4140 0.4349; 0.0000 0.0031 0.6882; 0.1643 0.2514 0.6883; 0.9992 0.1712 0.9392; 0.1667 0.4165 0.9410; 0.9981 0.4988 0.1880; 0.1648 0.7493 0.2013; 0.9884 0.6585 0.4402; 0.1558 0.9243 0.4377; 0.9991 0.4971 0.6885; 0.1669 0.7499 0.6992; 0.9989 0.6530 0.9336; 0.1562 0.9213 0.9371; 0.3349 0.0010 0.2043; 0.5020 0.2495 0.1966; 0.3328 0.1822 0.4407; 0.5139 0.4131 0.4372; 0.3336 0.0005 0.6962; 0.5005 0.2517 0.6911; 0.3248 0.1735 0.9340; 0.5006 0.4275 0.9366; 0.3336 0.4984 0.1927; 0.5023 0.7493 0.1884; 0.3433 0.6708 0.4356; 0.5122 0.9113 0.4401; 0.3319 0.4994 0.6943; 0.5002 0.7481 0.6882; 0.3404 0.6616 0.9396; 0.5002 0.9064 0.9354; 0.6688 0.0002 0.1971; 0.8324 0.2498 0.1896; 0.6679 0.1642 0.4434; 0.8315 0.4135 0.4379; 0.6670 0.9997 0.6913; 0.8345 0.2509 0.6876; 0.6753 0.1727 0.9321; 0.8322 0.4159 0.9391; 0.6681 0.5007 0.1883; 0.8329 0.7506 0.1978; 0.6682 0.6640 0.4409; 0.8349 0.9157 0.4434; 0.6682 0.4993 0.6883; 0.8330 0.7494 0.6906; 0.6605 0.6614 0.9347; 0.8445 0.9195 0.9322"}}, "run_times": ["one phase's search with PET-MAD, and its r²SCAN+rVV10 relaxations in our DFT code, 2 runs (96 atoms): 130 to 183 s each on 8 vCPUs (AMD EPYC).", "r²SCAN+rVV10 relaxations and responses to fields and strains, for 1 phase, in our DFT code (96 atoms): 120 s on one H200.", "the phases relaxed again in r²SCAN, in our DFT code, with steps from PET-MAD (96 atoms): 75 s on 8 vCPUs (AMD EPYC).", "r²SCAN relaxations and responses to fields and strains, for 1 phase, in our DFT code (96 atoms): 78 s on one H200.", "the phases relaxed again in PBEsol, in our DFT code, with steps from PET-MAD (96 atoms): 48 s on 8 vCPUs (AMD EPYC).", "PBEsol relaxations and responses to fields and strains, for 1 phase, in our DFT code (96 atoms): 84 s on one H200.", "the phases relaxed again in LDA, in our DFT code, with steps from PET-MAD (96 atoms): 53 s on 8 vCPUs (AMD EPYC).", "LDA relaxations and responses to fields and strains, for 1 phase, in our DFT code (96 atoms): 72 s on one H200.", "HSE06 relaxations and responses to fields and strains, for 1 phase, in our DFT code (96 atoms): 206 s on one H200."]}